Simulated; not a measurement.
{"formula": "MnRu2Zn", "space_group": "P4/mmm", "property": "magnetocrystalline anisotropy and orbital moments", "method": {"name": "r²SCAN with spin–orbit coupling, in the projected form, by second variation, summed by tetrahedra", "program": "dft", "known_error": "On 20 ferromagnetic metals in our tests, given their measured structures and orders, it had the measured easy direction for 16 and the anisotropy constant within a factor of two for 10, but another order can reverse its sign. r²SCAN has no unique form for spins that can tilt. On 60 random magnets with small cells, in the DFT code but with smearing, older PAW data and coarser k-meshes, the spin–orbit part in its multicollinear form, which we trust less, differed from the projected form's by a median of 21%, and had the other sign for 6. In the projected form, second variation came within 10% of self-consistent runs for 56 of the 58 of those that had both."}, "notes": ["The anisotropy is for 0 K, and includes the dipolar energy. We haven't tested the orbital moments against measurements.", "The remaining notes are on the crystal's structure and ground state.", "r²SCAN can give a metal moments that are too large, or that the real one lacks, and can choose the wrong order."], "structure": {"cell": {"a": 2.966, "c": 6.039}, "sites": [["Mn", "1a", 0, 0, 0], ["Ru", "2h", 0.5, 0.5, 0.2432], ["Zn", "1b", 0, 0, 0.5]], "relaxed_in": "r²SCAN", "starting_structure": "a calculated one from the Alexandria database"}, "values": {"anisotropy_constant_MJ_per_m3": 1.12, "anisotropy_energy_meV_per_magnetic_atom": 0.37, "easy_axis": "c", "direction_is_clear_of_the_k_point_error": true, "orbital_moments_μB": {"spins along c": {"Mn": 0.032, "Ru": 0.056}, "spins along a": {"Mn": 0.028, "Ru": 0.05}}}, "ground_state": {"method": "r²SCAN", "program": "dft", "energy_above_hull_meV_per_atom": 49, "magnetic_order": "antiferromagnetic"}, "notes_on_the_results": {"notes": ["In the calculated order, spins are parallel out to 5.93 Å, and opposed in all of the Mn–Mn pairs at 6.04 Å and in none at 6.63 Å. The real crystal's pattern can be another.", "Spin–orbit coupling is added to the collinear state by second variation. In r²SCAN the spin moments within atomic spheres are Mn ±3.15, Ru ±0.41 μB. The magnetic atoms are taken to be those of Mn.", "The easy axis is c. Spins at right angles to it, along a, cost 0.371 meV per magnetic atom more, so K = 1.12 MJ/m³, to within about 0.07 from the k-points and how they are summed.", "In meV per magnetic atom, the energy along a less that along c is made of +0.50 from spin–orbit coupling in second variation with smearing, −0.02 from removing the smearing and −0.11 from the dipolar fields between the atoms (without a sample's shape). Half the change in each element's spin–orbit energy is Mn −0.01, Ru +0.54, Zn +0.00. That splits what two elements cause together equally between them, and would add up to the first part if second order were exact.", "Orbital moments are means over a site's atoms, projected on orthogonalised (Löwdin) atomic orbitals, in second variation, and positive where parallel to the atom's spin.", "The dipolar part is summed over the spin density of the run without spin–orbit coupling. It leaves out each atom's field on itself, taking an atom to be all the points that lie nearest to it.", "In its projected form, r²SCAN sees the spin density only along the direction that is being tested, so a tilt of the spins away from that direction has no exchange field.", "The finest k-mesh has 4,056 points. The directions' energies are summed on it by tetrahedra, which have no smearing but converge more slowly with the k-mesh. The density, the spin and orbital moments and the elements' shares have a Gaussian smearing of 0.1 eV. The PAW data and the cutoff, of 528 eV, are the defaults of the DFT code."]}, "run_times": {"this_property": ["r²SCAN single point (8 atoms, 507 k-points, spin-polarised): 8 s on 4 vCPUs (Intel Xeon).", "NumPy and SciPy, dipolar sum over the spin density: 2 s on 4 vCPUs (Intel Xeon).", "r²SCAN single point with force-theorem magnetic anisotropy, continued from the converged state (8 atoms, 507 k-points, 4,056-point k-mesh for the non-self-consistent bands, spin-polarised): 2.4 min on 4 vCPUs (Intel Xeon).", "Together these used 10 vCPU-minutes."]}}